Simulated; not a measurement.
{"formula": "NbCuGa2", "space_group": "P4/mmm", "property": "Raman spectrum", "method": {"name": "harmonic modes at Γ, from force constants by perturbation theory in r²SCAN", "program": "The DFT code, with our own scripts for the modes and their symmetries", "known_error": "In our tests on 8 metals, half of 23 measured Raman lines were met within 2.1%, but three were 13 to 15% off."}, "notes": ["The k-points can move a metal's low modes far: in our tests a denser mesh raised one by half in one metal, and made a large imaginary one real in another."], "structure": {"cell": {"a": 3.943, "c": 3.772}, "sites": [["Nb", "1a", 0, 0, 0], ["Cu", "1c", 0.5, 0.5, 0], ["Ga", "2e", 0, 0.5, 0.5]], "relaxed_in": "r²SCAN", "starting_structure": "a calculated one from the Alexandria database"}, "values": {"lines_allowed_by_symmetry": 0, "strongest_line_cm-1": null, "strongest_line_percent_of_area": null, "strongest_line_efficiency_1e-9_per_cm_per_sr": 0, "total_efficiency_1e-9_per_cm_per_sr": 0, "lines": [], "optical_modes_by_where_symmetry_allows_them": {"infrared": "2A2u + 3Eu", "neither Raman nor infrared": "B2u"}}, "ground_state": {"method": "r²SCAN", "program": "dft", "energy_above_hull_meV_per_atom": 14, "magnetic_order": "none"}, "notes_on_the_results": {"notes": ["There is no first-order Raman line. Weaker scattering by pairs of phonons isn't calculated.", "A separate calculation of its harmonic spectrum, by frozen waves, found no imaginary mode at its own wavevectors."]}, "run_times": {"this_property": ["r²SCAN DFPT Γ-point phonons with their ground state (4 atoms, 3,528 k-points): 6.6 min on 16 vCPUs (Intel Xeon)."]}}